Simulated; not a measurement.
{"formula": "Y2Pd3Ga5", "space_group": "Ibam", "property": "electric field gradients and quadrupole couplings", "method": {"name": "r²SCAN", "program": "our DFT code", "known_error": "In our tests on 74 crystals, 83 quadrupole couplings of various elements lay typically 10% from the measured ones, and within 25% four times in five, though small ones can be far off."}, "notes": ["The gradients are for atoms at rest. Vzz is the tensor's principal value of largest size. A coupling is the size of eQVzz/h, for the isotope's tabulated quadrupole moment Q (Stone, IAEA, INDC(NDS)-0833, 2021). A site's number counts its element's sites in the structure's order."], "caution": "Some of these results are doubtful; see the notes after them.", "values": {"sites": {"Y": {"Vzz_1e21_V_per_m2": 3.41, "asymmetry": 0.17}, "Pd1": {"Vzz_1e21_V_per_m2": 2.51, "asymmetry": 0.03, "isotope": "105Pd", "quadrupole_coupling_size_MHz": 40.0, "highest_NQR_line_MHz": 12.0}, "Pd2": {"Vzz_1e21_V_per_m2": 5.07, "asymmetry": 0.23, "isotope": "105Pd", "quadrupole_coupling_size_MHz": 81.0, "highest_NQR_line_MHz": 24.0}, "Ga1": {"Vzz_1e21_V_per_m2": -8.7, "asymmetry": 0.39, "Vzz_axis": "along b", "isotope": "69Ga", "quadrupole_coupling_size_MHz": 36.0, "highest_NQR_line_MHz": 18.4}, "Ga2": {"Vzz_1e21_V_per_m2": 4.42, "asymmetry": 0.47, "Vzz_axis": "at 59° to its shortest bond (to Pd)", "isotope": "69Ga", "quadrupole_coupling_size_MHz": 18.3, "highest_NQR_line_MHz": 9.48}, "Ga3": {"Vzz_1e21_V_per_m2": -5.61, "asymmetry": 0.56, "Vzz_axis": "at 15° to its shortest bond (to Pd)", "isotope": "69Ga", "quadrupole_coupling_size_MHz": 23.2, "highest_NQR_line_MHz": 12.2}}}, "structure": {"cell": {"a": 10.124, "b": 12.653, "c": 5.684}, "sites": [["Y", "8j", 0.2266, 0.3609, 0], ["Pd", "4a", 0, 0, 0.25], ["Pd", "8j", 0.0952, 0.6444, 0], ["Ga", "4b", 0.5, 0, 0.25], ["Ga", "8g", 0, 0.2086, 0.25], ["Ga", "8j", 0.168, 0.0982, 0]], "relaxed_in": "r²SCAN", "starting_structure": "a calculated one from the Alexandria database"}, "ground_state": {"method": "r²SCAN", "program": "our DFT code", "energy_above_hull_meV_per_atom": 0, "magnetic_order": "none"}, "notes_on_the_results": {"notes": ["By Löwdin's projections, Ga1's p orbital along the axis of Vzz holds 0.89 electrons, and the two across it 0.71 each on average; Ga2's p orbital along the axis of Vzz holds 0.68 electrons, and the two across it 0.82 each on average; Ga3's p orbital along the axis of Vzz holds 0.85 electrons, and the two across it 0.76 each on average. These counts move charge from anions to cations, so they compare only between sites with like neighbours, and to about 0.03 electron. In our tests an imbalance of under 0.2 electron followed the gradient poorly.", "The gradient at Pd1 and Pd2 is what is left of large parts that cancel. In our repeats of gradients over 0.3 × 10²¹ V/m² that passed our other checks, our DFT code's and VASP's sizes differed by over a quarter at 3 of 36 sites of Pd and 12 of 55 of Pt.", "At Y, Pd1 and Pd2, a coarser mesh of k-points may change the gradient by up to a quarter, or by 0.04 × 10²¹ V/m² where it is small."]}, "run_times": {"this_property": ["Our DFT code, r²SCAN single point with electric field gradients, 2 runs (20 atoms): 38 s (288 k-points) and 57 s (540 k-points) on 16 vCPUs (Intel Xeon).", "Our DFT code, r²SCAN single point (20 atoms, 288 k-points): 34 s on 16 vCPUs (AMD EPYC).", "Together these used 34 vCPU-minutes."]}}